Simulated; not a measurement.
{"formula": "Ba2ZnF6", "space_group": "I4/mmm", "property": "surface energy and band edges", "of": {"face": "(1 0 3)", "termination": "half a plane of F, with F at 0.44 Å and F at 0.81 Å beneath it as cut"}, "method": {"name": "r²SCAN on a slab, with HSE06 for the band edges that are marked so", "program": "dft", "known_error": "In our tests on ten faces, ionisation energies were on average 0.4 eV off in HSE06 and 0.8 in r²SCAN, and up to 1.1 and 1.7 too low (MgO), and seven faces' affinities 0.3 and 0.4 eV off on average, and up to 0.9 and 1.2; the surface energy is untested."}, "notes": ["The band edges are the crystal's own, and leave out the face's states in the gap.", "The cut leaves half of one plane on each side, and a face that ends in a whole plane can have very different values.", "The cut breaks 24.0 Ba–F (2.60 to 3.16 Å) and 2.4 Zn–F (2.06 Å) bonds per nm², for the two new faces together.", "The slab is bare and stoichiometric. A learned potential (PET-OMat) chose its cut and starting positions, from which r²SCAN relaxed it, with its middle held. A reconstruction may have been missed.", "The remaining notes are on the crystal's structure and ground state.", "The gap of a halide in r²SCAN is typically 25 to 35% too narrow, by our tests."], "caution": "Some of these results are doubtful; see the notes after them.", "values": {"surface_energy_J_per_m2": 0.42, "ionisation_energy_eV": 7.27, "electron_affinity_eV": 1.56, "ionisation_energy_hse06_eV": 8.58, "electron_affinity_hse06_eV": 1.24, "gap_at_face_eV": 4.95, "filled_surface_states_above_valence_top_eV": 0.29, "empty_surface_states_below_conduction_bottom_eV": 0.46, "tensile_surface_stress_averaged_over_directions_N_per_m": 0.4, "outer_atoms_move_out_from_slab_middle_A": {"F": -0.39}}, "structure": {"cell": {"a": 4.122, "c": 15.965}, "sites": [["Ba", "4e", 0, 0, 0.3496], ["Zn", "2a", 0, 0, 0], ["F", "4c", 0, 0.5, 0], ["F", "4d", 0, 0.5, 0.25], ["F", "4e", 0, 0, 0.1212]], "relaxed_in": "r²SCAN", "starting_structure": "a calculated one from the Materials Project", "slab": {"atoms": 108, "thickness_A": 19.6, "surface_cell": {"a": 4.12, "b": 20.19, "gamma": 90.0}}}, "ground_state": {"method": "r²SCAN", "program": "dft", "energy_above_hull_meV_per_atom": 4, "magnetic_order": "none"}, "notes_on_the_results": {"notes": ["Relaxing moves F atoms by up to 1.9 Å, so the values are of a face that has rearranged, and may no longer end as it was cut.", "Relaxed in a learned potential, the crystal itself gains a little by distorting, which may have lowered this surface energy by up to 0.03 J/m²."]}, "run_times": {"this_property": ["The learned potential PET-OMat, first guess at the structure, which DFT may not use (9 atoms): 11 s on 4 vCPUs (AMD EPYC).", "The learned potential PET-OMat, screening and relaxations of candidate slabs, 3 runs (at most 128 atoms): from 72 s (1 face) to 5.7 min (13 faces) on 16 vCPUs, summing to 8.8 min.", "r²SCAN relaxation in a fixed cell, 6 runs (cell with vacuum): from 32 s (54 atoms, 4 k-points, 6 steps) to 90 s (90 atoms, 4 k-points, 10 steps) on 16 vCPUs, summing to 5.7 min.", "r²SCAN single point, 9 runs (cell with vacuum): from 17 s (54 atoms, 4 k-points) to 54 s (81 atoms, 8 k-points) on 16 vCPUs (AMD EPYC), summing to 4.5 min.", "r²SCAN single point, 3 runs: from 14 s (18 atoms, 40 k-points) to 21 s (18 atoms, 63 k-points) on 4 vCPUs (AMD EPYC), summing to 55 s.", "r²SCAN single point with band energies, 3 runs (cell with vacuum): from 1.8 min (90 atoms, 9 k-points, bands at 20 k-points) to 3.2 min (81 atoms, 8 k-points, bands at 18 k-points) on 16 vCPUs (AMD EPYC), summing to 6.9 min.", "r²SCAN single point with band energies (9 atoms, 75 k-points, bands at 1 k-point): 7 s on 4 vCPUs (AMD EPYC).", "HSE06 single point with band energies (9 atoms, 75 k-points, bands at 1 k-point): 11 s on 16 vCPUs (AMD EPYC).", "HSE06 single point, 3 runs (cell with vacuum): from 27 min (72 atoms, 3 k-points) to 1.9 h (54 atoms, 6 k-points) on 16 vCPUs (AMD EPYC), summing to 3.5 h.", "Together these used 64 vCPU-hours.", "These runs were for 3 cuts of its faces together."]}}